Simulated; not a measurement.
{"formula": "InF2", "space_group": "C2/m", "property": "Bader charges", "method": {"name": "r²SCAN, with Bader's analysis of the density", "program": "our DFT code", "known_error": "In our tests on over 100 crystals, our DFT code's and VASP's mean charges of an element differed by 0.01 e in the median, and by about 0.3 e at most, in perchlorates, where our DFT code's match a calculation with all the electrons."}, "notes": ["A Bader charge is not an oxidation state: in a salt it's usually smaller, and in an alloy it also counts how the atoms share the space.", "Our own script averages the atoms' charges, and gives any maximum of the density on a bond between two like atoms of a non-metal or metalloid to those atoms.", "The remaining notes are on the crystal's structure and ground state.", "The gap of a halide in r²SCAN is typically 25 to 35% too narrow, by our tests."], "values": {"mean_charges_e": {"In": 1.55, "F": -0.78}, "mean_basin_volumes_Å3": {"In": 16.1, "F": 14.1}}, "structure": {"cell": {"a": 9.671, "b": 3.683, "c": 6.024, "beta": 124.11}, "sites": [["In", "4i", 0.1673, 0, 0.1858], ["F", "4i", 0.215, 0, 0.8313], ["F", "4i", 0.3701, 0, 0.5849]], "relaxed_in": "r²SCAN", "starting_structure": "a calculated one from the Alexandria database"}, "ground_state": {"method": "r²SCAN", "program": "our DFT code", "energy_above_hull_meV_per_atom": 0, "magnetic_order": "none"}, "run_times": {"this_property": ["Our DFT code, r²SCAN single point with Bader charges (6 atoms, 400 k-points): 11 s on 4 vCPUs (AMD EPYC)."]}}